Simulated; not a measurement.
{"formula": "(HCl)2(Cl2)", "space_group": "Cm", "property": "relaxed structure and formation energy", "method": {"name": "r²SCAN+rVV10", "program": "dft", "known_error": "On molecular and organic crystals with hydrogen in our tests, none with a Hubbard U, it put 14 formation energies 0.1 eV per atom below their measured enthalpies, and made volumes 5% too small, on average. Its competing phases and elements may have used any of our builds. Put on one zero, their energies agreed within 0.13 meV per atom in nine of ten, but about one magnetic run in fifty ended in another state."}, "notes": ["The hull is built from a list of measured and predicted phases of these elements, in the same method. Most of those were relaxed by a learned potential and then loosely by DFT, which in a few left the potential's cell as it was.", "The formation energy leaves out zero-point energy, which matters with so much hydrogen.", "The cohesive energy is relative to free atoms, and not to free molecules.", "A label such as H1 counts that element's sites, in the structure's order.", "The formation energy is relative to H₂ molecules and Cl₂ molecules.", "Our list of phases has no other structure of this formula, so none was compared.", "In a crystal of molecules, the gap in r²SCAN+rVV10 was typically 35 to 45% narrower than by G₀W₀ in our tests."], "values": {"formation_energy_eV_per_atom": -0.461, "energy_above_hull_meV_per_atom": 29, "cohesive_energy_eV_per_atom": 2.11, "band_gap_eV": 2.9, "gap_is_direct": false, "least_direct_gap_eV": 3.01, "density_g_per_cm3": 1.85, "volume_Å3_per_atom": 21.53, "magnetic_order": "none", "dimensions_of_bonding": 0, "is_polar": true, "nearest_neighbours_Å": {"H–Cl": 1.29, "Cl–Cl": 2.01}, "neighbours": {"H1": "1 Cl at 1.29 Å, facing 2 Cl at 2.86 Å (Cl–H···Cl 130°)", "H2": "1 Cl at 1.29 Å, facing 2 Cl at 2.92 Å (Cl–H···Cl 121°)", "Cl1": "1 H at 1.29 Å", "Cl2": "1 H at 1.29 Å", "Cl3": "1 Cl at 2.01 Å", "Cl4": "1 Cl at 2.01 Å"}, "lowest_mixture_of_other_formulas": [{"formula": "HCl", "space_group": "Cmc2_1", "share_of_atoms": 0.667, "formation_energy_eV_per_atom": -0.632, "structure_is_from": "the Materials Project"}, {"formula": "Cl2", "space_group": "Cmce", "share_of_atoms": 0.333, "formation_energy_eV_per_atom": -0.207, "structure_is_from": "the Materials Project"}], "energy_above_that_mixture_meV_per_atom": 29}, "structure": {"cell": {"a": 6.437, "b": 3.859, "c": 10.673, "beta": 103}, "sites": [["H", "2a", 0, 0, 0], ["H", "2a", 0.1276, 0, 0.5788], ["Cl", "2a", 0.1354, 0, 0.9275], ["Cl", "2a", 0.3242, 0, 0.6402], ["Cl", "2a", 0.4338, 0, 0.1847], ["Cl", "2a", 0.6242, 0, 0.3621]], "relaxed_in": "r²SCAN+rVV10", "before_relaxation": {"source": "a calculated one from the Alexandria database", "space_group": "Cm", "cell": {"a": 7.514, "b": 4.199, "c": 11.186, "beta": 104.87}, "sites": [["H", "2a", 0, 0, 0], ["H", "2a", 0.1051, 0, 0.5645], ["Cl", "2a", 0.1101, 0, 0.9284], ["Cl", "2a", 0.2741, 0, 0.6285], ["Cl", "2a", 0.3991, 0, 0.1717], ["Cl", "2a", 0.5796, 0, 0.3397]]}}, "notes_on_the_results": {"notes": ["DFT reaches this structure both by itself and after a learned potential has taken the relaxation's first steps. No distortion of lower symmetry was looked for, except any that an order of spins or orbitals brings, so the crystal may be unstable against one.", "The strongest bonds, judged by their lengths, form separate HCl and Cl₂ groups, and the shortest contact between those is H–Cl at 2.86 Å. Between atoms other than H it is Cl–Cl at 2.98 Å.", "No moments survive from a start with parallel spins.", "The band gap is indirect, from Γ to the zone-boundary point k = (1, 0, −0.5). The least direct gap lies at the zone-boundary point k = (1, 0, −0.5). Here k is in the reciprocal axes of the conventional cell."]}, "run_times": {"relaxation_and_ground_state": ["The learned potential PET-MAD, first guess at the structure, which DFT may not use (6 atoms): 11 s on 4 vCPUs (Intel Xeon).", "r²SCAN+rVV10 single point, 2 runs (6 atoms, spin-polarised): 6 s (72 k-points) and 7 s (54 k-points) on 4 vCPUs (AMD EPYC).", "r²SCAN+rVV10 relaxation, 3 runs (6 atoms): from 5 s (36 k-points, 8 steps) to 8 s (72 k-points, 9 steps) on 4 vCPUs (AMD EPYC), summing to 18 s.", "r²SCAN+rVV10 relaxation (6 atoms, 300 k-points, 2 steps): 4 s on 16 vCPUs (AMD EPYC).", "r²SCAN+rVV10 single point with band energies, 3 runs (6 atoms, 72 k-points): from 4 s (bands at 36 k-points) to 7 s (bands at 147 k-points) on 4 vCPUs (AMD EPYC), summing to 15 s.", "Together these used 4.9 vCPU-minutes."]}}